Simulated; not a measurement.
{"formula": "CsLiMnTe2", "space_group": "I-4m2", "property": "magnetocrystalline anisotropy and orbital moments", "method": {"name": "r²SCAN with spin–orbit coupling, in the projected form, by second variation", "program": "dft", "known_error": "On insulators with first-row d³ or high-spin d⁵ ions in our tests, it missed the measured anisotropy by up to 0.35 meV per magnetic atom. On eight of those in the DFT code, second variation missed by up to 0.13 meV, which was half of that crystal's measured value, and gave the wrong sign for one with a tiny anisotropy. r²SCAN has no unique form for spins that can tilt. On 60 random magnets with small cells, in the DFT code but with older PAW data and coarser k-meshes, the spin–orbit part in its multicollinear form, which we trust less, differed from the projected form's by a median of 21%, and had the other sign for 6. In the projected form, second variation came within 10% of self-consistent runs for 56 of the 58 of those that had both."}, "notes": ["In the calculated order, spins are opposed in all of the Mn–Mn pairs at 4.54 Å and in none at 6.42 Å. The real crystal's pattern can be another.", "The anisotropy is for 0 K, and includes the dipolar energy. We haven't tested the orbital moments against measurements.", "The remaining notes are on the crystal's structure and ground state.", "Without a U, the gap in r²SCAN+rVV10 of a compound with moments on an open d shell can be several times too narrow.", "r²SCAN+rVV10 can choose the wrong magnetic order, or give one to a crystal that really has none."], "structure": {"cell": {"a": 4.539, "c": 15.416}, "sites": [["Cs", "2a", 0, 0, 0], ["Li", "2c", 0, 0.5, 0.25], ["Mn", "2d", 0, 0.5, 0.75], ["Te", "4e", 0, 0, 0.3514]], "relaxed_in": "r²SCAN+rVV10", "starting_structure": "a calculated one, made by putting other elements into a structure from the Materials Project or the Crystallography Open Database and relaxing it with the learned potential PET-OMat"}, "values": {"anisotropy_constant_MJ_per_m3": 0.15, "anisotropy_energy_meV_per_magnetic_atom": 0.15, "easy_axis": "c", "hard_axis": "[110]", "direction_is_clear_of_the_known_error": false, "orbital_moments_μB": {"spins along c": {"Mn": 0.037}, "spins along [1 −1 0]": {"Mn": 0.029}}}, "ground_state": {"method": "r²SCAN+rVV10", "program": "dft", "energy_above_hull_meV_per_atom": 0, "magnetic_order": "antiferromagnetic"}, "notes_on_the_results": {"notes": ["Spin–orbit coupling is added to the collinear state by second variation. In r²SCAN the spin moments within atomic spheres are Mn ±4.33 μB. Without spin–orbit coupling, and on a rough k-mesh, the gap is about 2.2 eV.", "The easiest direction comes out as c. Spins along [1 −1 0] cost 0.149 meV per magnetic atom more, and along [110], the hardest, 0.156. The barrier between the first two is K = 0.150 MJ/m³. In our tests on insulators semilocal functionals have missed by as much as this K, so which direction is easiest is in some doubt. The order has less symmetry than the crystal, and this is for the domain whose spins are reversed by the shortest step along [1 −1 1] and kept by that along [111].", "In meV per magnetic atom, the energy along [1 −1 0] less that along c is made of +0.126 from spin–orbit coupling in second variation and +0.023 from the dipolar fields between the atoms (without a sample's shape). Half the change in each element's spin–orbit energy is Cs −0.004, Li +0.000, Mn +0.121, Te +0.019. That splits what two elements cause together equally between them, and would add up to the first part if second order were exact.", "Orbital moments are means over a site's atoms, projected on orthogonalised (Löwdin) atomic orbitals, in second variation, and positive where parallel to the atom's spin.", "The dipolar part is summed over the spin density of the run without spin–orbit coupling. It leaves out each atom's field on itself, taking an atom to be all the points that lie nearest to it. With touching spheres as the atoms, it would be +0.024 meV per magnetic atom, in place of +0.023.", "In its projected form, r²SCAN sees the spin density only along the direction that is being tested, so a tilt of the spins away from that direction has no exchange field.", "The finest k-mesh has 288 points, with a smearing of 0.05 eV. The directions are compared by their free energies at that smearing. The PAW data and the cutoff, of 528 eV, are the defaults of the DFT code."]}, "run_times": {"this_property": ["r²SCAN single point (10 atoms, 36 k-points, spin-polarised): 11 s on 4 vCPUs (Intel Xeon).", "NumPy and SciPy, dipolar sum over the spin density: 4 s on 4 vCPUs (Intel Xeon).", "r²SCAN single point with force-theorem magnetic anisotropy, continued from the converged state, 2 runs (10 atoms, 36 k-points, spin-polarised): 46 s and 2.2 min (288-point k-mesh for the non-self-consistent bands) on 4 vCPUs (Intel Xeon).", "Together these used 13 vCPU-minutes."]}}